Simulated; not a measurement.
{"fragment": "H2O", "formula": "H2O", "covered_by": "Si*, 16 in the cell, or 15.3 a nm²", "face": "δ-Ni₂Si(100)", "about": "Part of a network of reactions for the thermal atomic layer deposition of Ni2Si on itself. The slab was cut from the crystal at rev-vdW-DF2's lattice (a = 5.016, b = 3.715, c = 7.040 Å), and is 6.9 Å thick, with its lowest 44% of atoms held and Ni outermost. In rev-vdW-DF2 it had the lowest surface energy, by only 1 to 3%, of 57 endings of 9 low-index faces that aren't polar, each in its smallest cell, at chemical potentials midway between those of the film's equilibria with its two neighbouring solids. In rev-vdW-DF2's tests of this slab with Cl, CO and an adatom, a finer k-mesh than the energies' moved an energy of adsorption by up to 0.007 eV (0.5%), a wider cell (where the site was the same) by 0.009 eV (0.7%), and more held layers by 0.07 eV (5.0%), where the percentages are of those energies' mean size. The film is taken to be this form of the crystal, though it may grow in another, or be amorphous.", "method": "Plane-wave PAW DFT in our DFT code. rev-vdW-DF2 made the structures and vibrations, from starts that learned potentials proposed, and r²SCAN+rVV10, optB88-vdW and RPBE are single points on those structures. optB88-vdW is close kin to rev-vdW-DF2, so their agreement shows little. RPBE has no dispersion, so it binds large fragments too weakly, to the slab and to each other. A star marks what is adsorbed. Energies are electronic, with no zero-point energy unless they say so. PET-MAD ran with D3 dispersion. The slab is Ni48Si24, with its lowest 32 atoms held, in a cell of 1.05 nm² by 25 Å, with a dipole correction. Its k-mesh is 2×2 shifted for structures and 3×3 for energies, which are extrapolated from a Gaussian smearing of 0.2 eV. Each energy had a search for lower electronic states. rev-vdW-DF2's also tested for a magnet, and the other methods have spin only where it found one. In a bond or a structure the slab's atoms are marked (s) and the layer's (l), and z is from the slab's highest atom under the layer alone. Atoms count as bonded within 1.22 times the sum of their covalent radii plus 0.1 Å, and hollows of different stacking aren't told apart. Wavenumbers are with the slab held still, so by the reduced mass the stretch of a bond to one of its atoms is too low, by up to about half where that atom is much the lighter. The layer is held still too, so the stretch of a heavy atom's bond to one of its light atoms can be several times too low. The layer serves as the surface. Its atoms stay near their places in the lowest arrangement found in which all touch the slab, and none of the slab's moves by over about 1.8 Å. Each energy is taken against that layer alone. Whatever the equation names is added to the whole layer. Whether such a layer would form, or last at a process's temperature, isn't tested here.", "the_layer_alone_in_rev-vdW-DF2": {"copies_by_their_bonds": {"Si to 3 Ni and 2 Si": 5, "Si to 1 Ni": 4, "Si to 2 Ni": 3, "Si to 2 Ni and 1 Si": 2, "Si to 3 Ni and 3 Si": 1, "Si to 3 Ni": 1}, "contacts_of_bonding_length_between_copies": {"Si–Si": 23}}, "known_errors": ["Against 9 binding energies of H, O and small molecules on Ru, Rh and Ir, derived from measurements, the mean absolute error was 0.33 eV (29% of the mean size) in rev-vdW-DF2, 0.49 (43%) in r²SCAN+rVV10, 0.33 (29%) in optB88-vdW and 0.29 (25%) in RPBE. In rev-vdW-DF2, all of them were too strong. RPBE's error is mostly that of NH₃ and two alkanes, which it binds too weakly or not at all. In rev-vdW-DF2, 7 differences between them of over 0.2 eV (0.61 on average) were 25% off, and 100% had the right sign. So rev-vdW-DF2 missed our pass mark (0.2 eV and 25%, with differences under 50% off and 85% right in sign). Trends between faces are barely tested. No measured case had a halogen, a precursor or a large ligand, or was on Mo or a compound.", "That check is of clean faces. Among spectators only two values were checked, water's binding among O on Ru and CO's barrier to burning among O on Rh (with 0.44 of a layer, against the measured 0.5), and the mean absolute error was 0.18 eV (20% of the mean size) in rev-vdW-DF2, 0.33 (37%) in r²SCAN+rVV10, 0.18 (21%) in optB88-vdW and 0.27 (30%) in RPBE. These are too few for a pass.", "A lower arrangement may exist. A fragment that is no step's reactant has seldom had such a start.", "Of 161 random states and tops on covered faces, a search twice as long from another seed found one lower by over 0.1 eV for 29 (18%), by 1.12 eV at most, and only a higher one for 25. It found one for 1 of the 2 that had none.", "In 14 random cases with no spin in the narrower cells, VASP's r²SCAN+rVV10 gave the saddles' heights over their two ends within 0.008 eV of this program's on average (1.0% of their mean size), and 0.04 eV at worst."], "search": "The learned potential PET-MAD relaxed 32 starts, and then 16 changes to the lowest. Another learned potential relaxed the lowest again, with more starts. DFT relaxed 5 of the proposed structures.", "reaction": "H2O(g) → H2O*", "its_energy_eV": {"covered": {"rev-vdW-DF2": -0.48, "r²SCAN+rVV10": -0.56, "optB88-vdW": -0.49, "RPBE": -0.12, "range": "0.44 eV, 107% of their mean size (0.08 eV without RPBE)", "signs": "agree"}, "clean": {"rev-vdW-DF2": -0.66, "r²SCAN+rVV10": -0.81, "optB88-vdW": -0.66, "RPBE": -0.33}}, "rise_from_the_clean_face_eV": {"rev-vdW-DF2": 0.18, "r²SCAN+rVV10": 0.25, "optB88-vdW": 0.16, "RPBE": 0.22, "range": "0.09 eV, 44% of their mean size (0.09 eV without RPBE)", "signs": "agree"}, "in_rev-vdW-DF2": {"bonded": "O to 1 Si", "bonded_on_the_clean_face": "O to 1 Ni", "bonds_to_the_slab_Å": {"O1–Si(l)": [2.11]}, "own_bonds_Å": {"O1–H2": 0.99, "O1–H3": 0.98}, "bader_charge_e": -0.04, "bader_charges_e": {"O1": -1.19, "H2": 0.57, "H3": 0.58}, "work_function_eV": {"the_layer_alone": 4.84, "with_it": 4.54}, "wavenumbers_cm-1": "95 138 175 199 549 642 1544 3344 3580", "structure_Å": "O1 0.00 0.00 3.30; H2 0.68 0.68 3.08; H3 0.50 -0.78 3.62; Si(l) -1.23 -0.61 1.70"}, "run_times": ["a search for a fragment's layers with the learned potential PET-MAD (97 atoms): 3,870 s on 16 vCPUs (AMD EPYC).", "anneals by molecular dynamics, and relaxations with a learned potential, and not DFT (88 atoms): 92 s on one shared H100.", "relaxations with a learned potential, and not DFT, 2 runs (88 to 91 atoms): 1 to 27 s each on one shared H100.", "rev-vdW-DF2 relaxation of a slab in our DFT code, 9 runs (88 to 91 atoms): 44 to 394 s each on 16 vCPUs (AMD EPYC, Intel Xeon).", "rev-vdW-DF2 single point on a slab in our DFT code, with a search for lower electronic states, 4 runs (88 to 91 atoms): 24 to 1,283 s each on 16 vCPUs (AMD EPYC, Intel Xeon).", "a search for a fragment's poses with the learned potential PET-MAD (91 atoms): 344 s on 16 vCPUs (AMD EPYC).", "r²SCAN+rVV10 single point on a slab in our DFT code, with a search for lower electronic states, 2 runs (88 to 91 atoms): 161 to 180 s each on 16 vCPUs (AMD EPYC).", "optB88-vdW single point on a slab in our DFT code, with a search for lower electronic states, 2 runs (88 to 91 atoms): 46 to 123 s each on 16 vCPUs (AMD EPYC, Intel Xeon).", "RPBE single point on a slab in our DFT code, with a search for lower electronic states, 2 runs (88 to 91 atoms): 42 to 47 s each on 16 vCPUs (AMD EPYC).", "rev-vdW-DF2 force constants of an adsorbate by finite differences in our DFT code (91 atoms): 290 s on 16 vCPUs (AMD EPYC)."]}